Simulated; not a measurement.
{"formula": "ZnV2O4", "space_group": "I4_1/a", "property": "vacancy", "of": {"defect": "O vacancy", "charge": 0}, "method": {"name": "r²SCAN+U (U = 1 eV on V) supercell, relaxed in a fixed cell", "program": "dft"}, "notes": ["It is in an antiferromagnetic supercell of 112 atoms that repeats every 11.9 Å.", "With a U, the energy of elemental O has a shift that is fitted to measured formation enthalpies.", "In the compound the chemical potential of O is at most its element's, and wherever it is lower, the vacancy costs less by as much.", "Only the neutral defect was calculated, though in a crystal with a gap a charged one may cost less.", "The remaining notes are on the crystal's structure and ground state.", "In our tests on oxides, the gap in r²SCAN with a U missed measured ones by 0.5 eV on average, and was about as often too wide as too narrow.", "r²SCAN+U can choose the wrong magnetic order, or give one to a crystal that really has none.", "With a U, an order of the d orbitals can distort a crystal far more than it really does."], "caution": "Some of these results are doubtful; see the notes after them.", "structure": {"origin_choice": 2, "cell": {"a": 5.976, "c": 8.332}, "sites": [["Zn", "4a", 0, 0.25, 0.125], ["V", "8d", 0, 0, 0.5], ["O", "16f", 0.0077, 0.0194, 0.7397]], "relaxed_in": "r²SCAN+U (U = 1 eV on V)", "starting_structure": "a measured one from the Crystallography Open Database"}, "values": {"formation_energy_with_its_atom_put_in_its_element_eV": 5.53, "element_as": "O₂'s fitted energy", "change_of_net_moment_muB": 0.0}, "ground_state": {"method": "r²SCAN+U", "program": "dft", "energy_above_hull_meV_per_atom": 0, "magnetic_order": "antiferromagnetic"}, "notes_on_the_results": {"notes": ["A magnetic order or a slight distortion makes its O atoms unlike, and this is the cheapest that was calculated.", "Relaxing moves the nearest atoms: 1 Zn by 0.44 Å inwards; 3 V by 0.06 Å inwards on average. The distances that shorten by 0.4 Å or more, to under 3.6 Å, are 3 V–Zn from 3.49 to 3.03 Å.", "The crystal's gap in r²SCAN+U is 1.39 eV, and the vacancy leaves no level deep in it, and no free electrons or holes. Its empty levels lie down to about 0.1 eV under the conduction band, and its filled levels lie in the valence band or near it, so any electrons that it frees lie that low, which doesn't rule out a deep donor.", "Taken as a simple anion's, the vacancy frees two electrons. A U can hold them on single atoms, so relaxations were started with them on chosen atoms, and with none chosen. In the lowest, no single atom with a U takes up much of them. Every start ended in that state. Other placements may be lower.", "A learned potential (PET-OMat) gave DFT its first guesses, and found no other low minimum by pushing the atoms around this vacancy. Also relaxed: another O, 0.03 eV higher (its largest move is Zn's 0.43 Å and its shortest new contact is V–Zn at 3.03 Å).", "The remaining notes are on the crystal's structure and ground state.", "The crystal's relaxation began in space group Fd-3m with 14 atoms in the primitive cell, and didn't keep that symmetry."]}, "run_times": {"this_property": ["The learned potential PET-OMat, relaxations of a supercell with a vacancy (111 atoms, 2 defect positions): 92 s on 16 vCPUs (AMD EPYC).", "r²SCAN+U relaxation in a fixed cell, 7 runs (2×2×2 k-mesh, spin-polarised): from 3.1 min (112 atoms, 5 steps) to 6.0 min (111 atoms, 7 steps) on 16 vCPUs (AMD EPYC), summing to 32 min.", "r²SCAN+U single point (28 atoms, 32 k-points, spin-polarised): 17 s on 4 vCPUs (AMD EPYC).", "r²SCAN+U single point, 3 runs (spin-polarised): from 10 s (28 atoms, 64 k-points) to 2.6 min (111 atoms, 16 k-points) on 16 vCPUs (AMD EPYC), summing to 5.2 min.", "Together these used 10 vCPU-hours.", "Its runs, timed or not, include those on the perfect crystal, but not any shared ones behind its element's energy."]}}